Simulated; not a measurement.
{"formula": "Ge0.233Y0.767Te", "space_group": "Imm2", "property": "random alloy", "of": {"alloy": "Ge1-xYxTe", "x": 0.767}, "method": {"name": "r²SCAN+rVV10 on a special quasirandom cell of 60 atoms, at 0 K and without the entropy of mixing", "program": "The DFT code, and icet 4.0 for the arrangement", "known_error": "We have no test on such alloys, and in our tests on eight alloys of two metals, the mixing energy missed the measured or fitted one by 17 meV per atom on average, and by 48 in Cu–Au."}, "notes": ["Ge and Y differ by an odd number of valence electrons. The cell has no spin and no defect to compensate that, where a real alloy may trap or compensate its carriers.", "Neither end member was found to have moments, and the cell was calculated without spin."], "caution": "Some of these results are doubtful; see the notes after them.", "structure": {"cell": {"a": 4.448, "b": 6.29, "c": 4.448}, "sites": [[{"Ge": 0.233, "Y": 0.767}, "2a", 0, 0, 0], ["Te", "2b", 0, 0.5, 0.125]], "relaxed_in": "r²SCAN+rVV10", "starting_structure": "one between the relaxed GeTe and YTe, both begun in the structure of GeTe, which is a calculated one from the Materials Project"}, "values": {"mixing_energy_meV_per_atom": -121.8, "interaction_parameter_eV_per_shared_site": -1.362, "formation_energy_eV_per_atom": -1.31, "density_g_per_cm3": 5.72, "volume_Å3_per_atom": 30.88, "volume_above_vegards_law_percent": 10.0}, "ground_state": {"method": "r²SCAN+rVV10", "program": "dft", "energy_above_hull_meV_per_atom": 206}, "notes_on_the_results": {"notes": ["The cell didn't keep the structure that is given, since its atoms moved up to 2.2 Å from their sites and it was strained by 7%, so its values are those of a distorted form.", "The cell has no gap in r²SCAN+rVV10, so HSE06 wasn't run.", "By a learned potential, GeTe would distort in this structure and gain 24 meV per atom. Its energy and volume leave that out, while the alloy's cell was free to distort, so the mixing energy may be too low, and the departure from Vegard's law may be the distortion's.", "By a learned potential, YTe would distort in this structure and gain 7 meV per atom. Its energy and volume leave that out, while the alloy's cell was free to distort, so the mixing energy may be too low, and the departure from Vegard's law may be the distortion's.", "Among measured and predicted phases the hull is of Y2Te3 (Fddd), Y4GeTe4 (C2/m) and Ge, and lies 328 meV per atom below the end members in this structure, from which the mixing energy is taken.", "The mixing energy takes the end members on their usual meshes, and would be −121.2 meV per atom with them on the cell's own k-points. In our tests on small cells of metals, the k-points left errors of up to 4 meV per atom in the mixing energy.", "Two Ge atoms in the cell lie only 2.52 Å apart, against 3.58 for the nearest two of Y, so its values may be those of bonded pairs.", "The structure is the supercell's average, in GeTe's symmetry, and the atoms lie up to 2.22 Å from its sites. A learned potential took the relaxation's first steps, and DFT finished it.", "The formation energy is relative to diamond Ge, hcp Y (ferromagnetic in r²SCAN+rVV10, unlike the real metal; the moments lower that metal by about 40 meV per Y atom) and trigonal Te."]}, "run_times": {"this_property": ["r²SCAN+rVV10 single point, 3 runs (2 atoms): from 3 s (6×6×6 k-mesh, spin-polarised) to 5 s (6×6×6 k-mesh) on 4 vCPUs (AMD EPYC), summing to 11 s.", "r²SCAN+rVV10 relaxation (2 atoms, 7×7×7 k-mesh, 4 steps): 3 s on 4 vCPUs (AMD EPYC).", "r²SCAN+rVV10 single point with band energies, 6 runs (2 atoms, 432 k-points): from 2 s (bands at 34 k-points) to 4 s (bands at 3 k-points) on 4 vCPUs (AMD EPYC), summing to 16 s.", "r²SCAN+rVV10+SOC single point with band energies (2 atoms, 6×6×6 k-mesh, bands at 9 k-points): 6 s on 4 vCPUs (AMD EPYC).", "r²SCAN+rVV10+SOC single point with density of states (2 atoms, 14×14×14 k-mesh): 12 s on 16 vCPUs (AMD EPYC).", "The learned potential PET-MAD, first guess at the structure, which DFT may not use (2 atoms): 7 s on 4 vCPUs (AMD EPYC).", "r²SCAN+rVV10 single point, 7 runs (2 atoms): from 3 s (1,024 k-points, light settings) to 56 s (1,800 k-points) on 4 vCPUs (Intel Xeon), summing to 2.1 min.", "r²SCAN+rVV10 single point (60 atoms, 60 k-points): 3.9 min on 16 vCPUs (Intel Xeon).", "r²SCAN+rVV10 relaxation, 5 runs (2 atoms): from 3 s (9×9×9 k-mesh, 2 steps) to 9 s (7×7×7 k-mesh, spin-polarised, 8 steps) on 4 vCPUs (Intel Xeon), summing to 34 s.", "r²SCAN+rVV10 relaxation (60 atoms, 3×3×3 k-mesh, 6 steps): 6.1 min on 16 vCPUs (Intel Xeon).", "r²SCAN+rVV10 single point with band energies (2 atoms, 9×9×9 k-mesh, bands at 132 k-points): 5 s on 4 vCPUs (Intel Xeon).", "The learned potential PET-MAD, relaxations of the shaken end members, with the choice of their supercell (60 atoms): 78 s on 4 vCPUs (AMD EPYC).", "icet and the learned potential PET-MAD, search for a special quasirandom structure, and its relaxation to start DFT from (60 atoms): 1.7 min on 4 vCPUs (AMD EPYC).", "r²SCAN+rVV10 relaxation, unconverged, 6 runs (60 atoms, 3×3×3 k-mesh): from 4.8 min (6 steps) to 20 min (7 steps) on 16 vCPUs (Intel Xeon), summing to 56 min.", "Together these used 18 vCPU-hours.", "Of these, the runs added for a random alloy's supercell (methods run: r²SCAN+rVV10, a learned potential) used 18 vCPU-hours.", "A calculation may also rest on runs that weren't added for it.", "Its runs, timed or not, include those on its pure end members."]}}